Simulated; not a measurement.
{"material": "amorphous Si₂₉Sn₂₉In₂₆Zn₁₆ oxide", "nominal_atomic_percent": {"In": 9.59, "O": 63.1, "Si": 10.7, "Sn": 10.7, "Zn": 5.9}, "how_its_cells_were_made": "The learned potential PET-MAD-S 1.6 cooled 6 melts of about 103 atoms (starting temperature 3600 to 4200 K) at 79 to 93 K/ps, with its pressure corrected to DFT's, to 45% of their starting temperature, and then to 300 K in a few ps. VASP, in r²SCAN+rVV10 without spin, then relaxed each glass's atoms and volume at 0 K. Springs kept the hot anions from pairing. So fast a quench leaves more disorder than a real glass has, and the composition may really crystallise or unmix.", "cell": "Number 4 of 6. One cell's values scatter about the glass's.", "atoms_in_the_cell": {"In": 10, "O": 65, "Si": 11, "Sn": 11, "Zn": 6}, "structure": {"method": "A learned potential's quench, last relaxed in r²SCAN+rVV10 by our DFT code.", "cubic_cell_side_angstrom": 10.909, "positions_angstrom": {"In": [[7.35, 1.71, 6.87], [0.4, 8.09, 2.76], [7.68, 1.19, 10.68], [2.94, 1.15, 10.87], [3.09, 2.55, 6.84], [5.65, 9.88, 1.79], [4.45, 0.69, 4.81], [9.68, 4.13, 8.38], [6.66, 8.54, 5.54], [4.25, 5.71, 8.92]], "O": [[0.94, 2.96, 6.6], [3.74, 10.23, 0.69], [1.2, 9.23, 1.06], [6.87, 9.7, 3.68], [3.14, 6.88, 4.07], [9.6, 0.81, 0.66], [9.32, 2.35, 6.98], [5.0, 5.3, 4.82], [3.87, 7.16, 7.38], [2.35, 1.17, 4.37], [2.17, 9.03, 3.61], [8.02, 5.33, 8.32], [8.82, 0.55, 3.65], [2.07, 10.42, 9.45], [5.81, 9.85, 7.1], [4.27, 9.21, 9.13], [6.76, 7.04, 7.33], [5.02, 3.87, 9.92], [7.56, 8.6, 8.97], [4.2, 10.24, 3.32], [4.52, 8.65, 5.21], [6.59, 1.0, 5.06], [10.84, 3.31, 0.82], [4.03, 2.42, 1.33], [6.96, 3.91, 5.99], [2.37, 4.22, 4.67], [9.32, 2.53, 9.69], [8.71, 10.29, 6.05], [0.25, 6.18, 3.53], [7.77, 7.01, 4.79], [10.62, 9.49, 4.21], [3.7, 4.49, 7.28], [10.33, 10.05, 9.48], [9.03, 5.65, 1.69], [0.1, 5.44, 9.03], [6.85, 10.12, 0.12], [2.11, 4.29, 2.04], [5.61, 2.35, 7.68], [7.12, 7.5, 1.46], [0.74, 6.26, 0.67], [9.59, 8.27, 1.45], [6.45, 3.51, 3.51], [9.73, 4.92, 6.26], [0.74, 1.49, 10.05], [9.82, 7.92, 7.36], [3.48, 0.37, 6.61], [3.73, 7.14, 0.03], [1.64, 1.24, 1.69], [1.86, 9.1, 6.66], [3.34, 2.1, 9.01], [7.8, 0.28, 8.53], [4.55, 2.74, 5.18], [5.55, 1.14, 9.95], [8.56, 6.8, 10.26], [1.4, 6.15, 6.32], [10.75, 0.89, 5.23], [7.37, 3.03, 0.55], [0.36, 0.58, 7.61], [6.02, 6.51, 9.83], [6.43, 0.98, 2.38], [2.49, 5.05, 9.94], [4.69, 8.02, 2.43], [4.87, 4.98, 1.66], [10.88, 3.53, 3.6], [1.56, 7.53, 9.39]], "Si": [[10.78, 1.76, 6.6], [7.45, 6.83, 8.98], [4.96, 2.46, 9.14], [7.22, 0.38, 3.68], [1.18, 6.03, 10.03], [10.34, 2.1, 10.88], [8.61, 7.02, 0.96], [3.74, 8.44, 3.75], [9.68, 10.64, 4.76], [5.72, 3.85, 4.9], [0.65, 0.15, 9.12]], "Sn": [[2.7, 8.79, 10.54], [9.03, 9.55, 7.98], [7.88, 5.73, 6.26], [6.09, 10.05, 9.14], [5.88, 3.04, 1.72], [3.35, 5.9, 5.89], [10.85, 4.92, 1.95], [5.43, 6.74, 0.93], [0.45, 4.87, 5.13], [3.79, 9.23, 7.13], [1.77, 2.63, 3.16]], "Zn": [[3.33, 4.12, 0.46], [10.23, 9.84, 0.58], [1.53, 10.3, 5.18], [0.78, 7.62, 7.43], [3.49, 5.25, 3.13], [2.4, 10.52, 2.32]]}}, "density": {"method": "The volume that VASP's r²SCAN+rVV10 gave after the learned potential's quench.", "known_error": "It was 4% from the measured density (root mean square) in 45 oxide glasses and dense films.", "g_per_cm3": 5.37}, "thermal_conductivity": {"method": "Calculated by the harmonic theory of Allen and Feldman, in r²SCAN+rVV10 without spin, by our plane-wave PAW DFT code. That relaxed the cell's atoms again at its volume, to 0.003 eV/Å, and found its force constants by perturbation theory, at 500 eV and Γ. They were interpolated to 4×4×4 wavevectors, with the long-ranged forces of the Born charges. A mode's diffusivity sums its couplings to the others by the heat flux, and we gave that sum's delta function a Gaussian's standard deviation of 1.1 meV, which is four spacings of the lower half of the modes. The modes have Bose–Einstein statistics, and the structure is frozen at every temperature. Anharmonicity, the long free paths of sound waves, any electrons' heat and a film's interfaces are left out.", "known_error": "It usually reads low, and it failed its check on films. For about 55 bulk oxide glasses at room temperature, it gave a median 0.8 of the measured value, and 0.65 to 1.1 for eight in ten. About a quarter of those were measured as diffusivities, which we multiplied by our own heat capacities. For 19 oxide and nitride films the median was 0.8 too, but that range was 0.5 to 1.6, and it predicted the changes between one laboratory's films no better than assuming none. In–Zn and In–Ga–Zn oxides read 0.45 to 0.75, and no oxide of Hf or Zr could be checked. Other temperatures are nearly unchecked, and the cold values can be much lower still, as Si₃N₄'s was at 100 K.", "at_300_k_w_per_m_k": 0.685, "along_x_y_and_z_at_300_k_w_per_m_k": [0.66, 0.692, 0.704], "by_temperature_w_per_m_k": {"100 K": 0.399, "150 K": 0.517, "200 K": 0.595, "250 K": 0.648, "300 K": 0.685, "400 K": 0.732, "500 K": 0.758, "600 K": 0.773}}, "dielectric_response": {"method": "Perturbation theory in r²SCAN+rVV10 by our DFT code, on a shifted 2×2×2 mesh, with the ions' part from the harmonic modes at Γ. One soft mode can dominate that part in a cell.", "known_error": "These weren't themselves checked against measurements. In 356 oxide cells both constants were a median 2% above those of a method in VASP, whose static constant erred by about 25% against measured oxides. That one was 1.6 to 1.8 times too high for five of nine films with much La or Zr, and only 0.4 to 0.6 of the four highest measured constants, those of Nb₂O₅, SrTa₂O₆, LaLuO₃ and a bismuth borate.", "electronic_dielectric_constant": 3.63, "static_dielectric_constant": 12.9, "mean_born_charges_e": {"In": 3.34, "O": -1.94, "Si": 3.37, "Sn": 3.88, "Zn": 2.16}}, "run_times": ["r²SCAN+rVV10 relaxation, perturbation theory with a field and Allen–Feldman sums in our DFT code (103 atoms): 589 s on 16 vCPUs (AMD EPYC)."]}